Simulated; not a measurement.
{"what": "The passage of one Mo atom through monolayer 1H-WS₂ with two S vacancies, one in each face and as close as they can be.", "series": ["Metals through monolayer 1H-WS₂ with two S vacancies, one in each face and as close as they can be (the metal changes)", "Mo through openings in monolayer 1H-WS₂ (the opening changes)", "Mo through sheets with two chalcogen vacancies, one in each face and as close as they can be (the sheet changes)"], "method": "Plane-wave PAW DFT in our DFT code, with a smooth cutoff about 450 eV, Gaussian smearing of 0.01 eV, a dipole correction and a search for lower electronic states at each minimum and top. Structures, and every value that names no other method, are from r²SCAN+rVV10 on Γ alone, at its own lattice constant. The values of HSE06+rVV10, rev-vdW-DF2, RPBE are single points at those structures, and not their own minima or saddles. HSE06's rVV10 has our DFT code's own fitted damping. RPBE has no dispersion. Each value under energies includes the change that r²SCAN+rVV10 gave on a Γ-centred 3×3 k-mesh. The periodic cell is neutral, with one guest, and the sheet free-standing, with no substrate, metal film or field. Energies are static, with no zero-point or thermal terms, and with collinear spin and no spin–orbit coupling.", "search": "The learned potential PET-MAD-S 1.6 proposed the structures: it dropped the atom on up to ten spots of each face (or of one, where they're alike) and put it at 16 random places in the sheet, all within 2.4 Å of the defect's middle, and relaxed 9 ways through, of which 3 had their minima relaxed in DFT. The minima and tops given here were then relaxed in r²SCAN+rVV10, with every atom free and the cell fixed, the tops by a climbing elastic band. The atom was also dropped into the widest channel in r²SCAN+rVV10 itself. The path is the lowest over all those hops, which may be joined through copies by symmetry. Hops that looked far lower than the highest weren't climbed. No path was tried on which the atom stays behind in place of one of the sheet's, so a lower route may exist.", "lab_check": "The barriers are unchecked, as we found no measured one for a metal's passage through a known opening. Against related measurements, mostly on supported sheets or bulk crystals, r²SCAN+rVV10 missed two of our marks. Taking a top under the free atom's energy plus 0.3 eV as passable, it gave 4 of 5 reported outcomes (3 of them inferred with DFT's help), but not the only one that was blocked, Au at bilayer silica. For K on graphene it gave a binding 46% (0.46 eV) stronger, and a height just over 7% lower, than those on graphite, against marks of 25% and 7%. It met our marks on 6 bond lengths in graphene's holes (1.2% off on average; 4 are EXAFS fits of N-doped carbon powders) and on adatoms' sites and magnetism (5 of 6 right, but not Co's site).", "known_errors": "The search can miss a lower path or minimum. A second one, with other random starts and twice the effort, moved 5 of 58 random cases' barriers by over 0.1 eV: one down by 0.4 eV (53%), and four up by 8 to 14%. Another learned potential led DFT to a barrier over 0.1 eV lower in 2 of 27 (by 4 to 5%), and to such a deeper minimum in 1 of 28 (by 7% of its binding). Cells about twice as large moved 10 barriers by 0.05 eV on average (1.5% of their mean, but 45% of the smallest), and their binding energies by up to 7%, though the cases that depend most on the k-mesh weren't among them. In 4 cases VASP, on the same structures, differed by up to 0.02 eV in the barrier (at most 8%) and up to 0.13 eV in the binding energy (29% of that one).", "definitions": "A minimum counts if the guest has pulled none of the sheet's atoms from its place and lies within 3.2 Å of the defect's axis, or else only where no other was found. A landing is the lowest such one that an atom dropped from that side relaxed into, which can lie within the sheet, or at which the proposed paths stopped at over 2.1 Å from the middle on that side, if the way from there has the same top. A barrier is the path's top over that landing, so it leaves out the energy to get away again afterwards. The binding energy is the free atom's and the empty sheet's, less that of the deepest minimum that counts, which needn't lie on the path. A height is over the sheet's middle plane, as that lies about the atom. The solid metal is bcc Mo.", "empty_sheet": {"cell": "W27S52", "unstrained_lattice_constant_A": 3.17, "faces_are_alike": true, "widest_straight_channel_radius_to_the_nuclei_A": 1.73, "cell_moment_muB": {"r²SCAN+rVV10": 0.0, "HSE06+rVV10": 0.0, "rev-vdW-DF2": 0.0, "RPBE": 0.0}, "highest_filled_and_lowest_empty_level_from_the_upper_vacuum_eV": {"r²SCAN+rVV10": [-5.91, -4.51], "HSE06+rVV10": [-6.19, -4.34]}, "about": "This is the lowest form that was found from starts near the plain cut. One whose atoms have hopped to other sites could be lower.", "largest_move_as_the_opening_relaxed_A": 0.19}, "free_atom_moment_muB": {"r²SCAN+rVV10": 6.0, "HSE06+rVV10": 6.0, "rev-vdW-DF2": 6.0, "RPBE": 6.0}, "outcome": "In r²SCAN+rVV10 the cell's moment is 2 μB at the upper landing and 0 at the top, so the barrier assumes that the spin changes freely on the way.", "energies": {"barrier_from_above_eV": {"r²SCAN+rVV10": 3.37, "HSE06+rVV10": 3.44, "rev-vdW-DF2": 3.18, "RPBE": 3.55}, "binding_energy_eV": {"r²SCAN+rVV10": 3.27, "HSE06+rVV10": 3.49, "rev-vdW-DF2": 3.88, "RPBE": 2.78}, "top_over_the_free_atom_eV": {"r²SCAN+rVV10": 0.11, "HSE06+rVV10": -0.05, "rev-vdW-DF2": -0.7, "RPBE": 0.78}, "deepest_minimum_over_the_solid_metal_eV": {"r²SCAN+rVV10": 2.72}, "top_over_the_solid_metal_eV": {"r²SCAN+rVV10": 6.1}, "deepest_minimum_over_an_adatom_on_the_perfect_sheet_eV": {"r²SCAN+rVV10": -2.46, "HSE06+rVV10": -2.69, "rev-vdW-DF2": -2.9, "RPBE": -2.47}, "top_over_an_adatom_on_the_perfect_sheet_eV": {"r²SCAN+rVV10": 0.92, "HSE06+rVV10": 0.74, "rev-vdW-DF2": 0.28, "RPBE": 1.09}}, "agreement": {"barrier_from_above": "The 4 functionals span 0.37 eV (11% of r²SCAN+rVV10's value), and agree on the sign.", "binding_energy": "The 4 functionals span 1.10 eV (34% of r²SCAN+rVV10's value), and agree on the sign.", "top_over_the_free_atom": "The 4 functionals span 1.48 eV (1345% of r²SCAN+rVV10's value), and differ in sign."}, "rates": {"about": "log₁₀ of the passages a second of an atom at the upper landing, by Arrhenius's law with an assumed, and not calculated, attempt frequency of 10¹³ per second. It leaves out getting away on the far side, and the atom's leaving by easier ways.", "at_100_C": {"r²SCAN+rVV10": -32.5, "HSE06+rVV10": -33.5, "rev-vdW-DF2": -29.9, "RPBE": -34.9, "spread_in_decades": 5.0}, "at_400_C": {"r²SCAN+rVV10": -12.2, "HSE06+rVV10": -12.8, "rev-vdW-DF2": -10.8, "RPBE": -13.6, "spread_in_decades": 2.8}}, "landing_from_above": {"height_A": 1.95, "nearest_neighbours_A": {"W": [2.6, 2.6, 2.6]}, "guest_hirshfeld_moment_muB": 1.75, "guest_bader_charge_e": 0.52, "largest_move_of_a_sheet_atom_A": 0.07, "cell_moment_muB": {"r²SCAN+rVV10": 2.0, "HSE06+rVV10": 2.0, "rev-vdW-DF2": 2.0, "RPBE": 2.0}, "highest_filled_and_lowest_empty_level_from_the_upper_vacuum_eV": {"r²SCAN+rVV10": [-5.13, -4.35], "HSE06+rVV10": [-5.64, -3.9]}}, "top_of_the_path": {"height_A": 0.45, "nearest_neighbours_A": {"W": [2.22, 2.22, 2.65, 2.77], "S": [2.65, 2.65]}, "guest_hirshfeld_moment_muB": 0.0, "guest_bader_charge_e": 0.17, "sheet_bonds_opened": ["W–W from 2.84 to 4.35 Å"], "largest_move_of_a_sheet_atom_A": 0.76, "cell_moment_muB": {"r²SCAN+rVV10": 0.0, "HSE06+rVV10": 0.0, "rev-vdW-DF2": 0.0, "RPBE": 0.0}, "highest_filled_and_lowest_empty_level_from_the_upper_vacuum_eV": {"r²SCAN+rVV10": [-5.57, -4.93], "HSE06+rVV10": [-5.82, -4.68]}, "energy_of_bending_the_sheet_alone_eV": 5.02}, "path": {"about": "From above to below, in r²SCAN+rVV10, without the finer mesh. Energies count from the landing from above, and the images' include the smearing's entropy.", "steps": [{"minimum_eV": 0.0, "height_A": 1.95, "nearest_neighbours_A": {"W": [2.6, 2.6, 2.6]}}, {"hop": "climbed", "top_eV": 3.34, "images_height_A": [1.95, 1.68, 1.21, 0.45, -0.08, -0.63, -1.34, -1.77, -1.95], "images_eV": [0.0, 0.3, 1.07, 3.34, 2.98, 2.97, 0.71, 0.37, 0.0], "images_cell_moment_muB": [2.0, 0.0, 0.0, 0.0, 0.0, 0.0, 0.0, 0.0, 2.0]}, {"minimum_eV": 0.0, "height_A": -1.95, "nearest_neighbours_A": {"W": [2.6, 2.6, 2.6]}}], "crosses_this_far_from_the_axis_A": 1.1, "higher_paths_tops_eV": [3.62]}, "structures": {"about": "Cartesian positions in Å, from r²SCAN+rVV10, of the guest and of 24 of the sheet's atoms about its way.", "cell": [[14.265, 8.236, 0.0], [-14.265, 8.236, 0.0], [0.0, 0.0, 17.0]], "empty": ["W 3.12 -1.80 0.00", "W 1.42 0.82 0.00", "S 3.05 0.02 1.56", "S 3.05 0.02 -1.56", "W -1.42 0.82 0.00", "W -3.15 3.62 0.00", "S -1.54 2.64 1.56", "S -1.54 2.64 -1.56", "W 0.00 3.60 0.00", "S 1.54 2.64 1.56", "S 1.54 2.64 -1.56", "W -1.56 -4.54 0.00", "W -3.12 -1.80 0.00", "S -1.51 -2.65 1.56", "S -1.51 -2.65 -1.56", "W 1.56 -4.54 0.00", "W 0.00 -1.64 0.00", "S 1.51 -2.65 1.56", "S 1.51 -2.65 -1.56", "S -4.73 -2.73 1.56", "S -4.73 -2.73 -1.56", "W -4.71 0.92 0.00", "S -3.05 0.02 1.56", "S -3.05 0.02 -1.56"], "landing_from_above": ["Mo 0.00 0.00 1.94", "W 3.15 -1.82 -0.01", "W 1.48 0.85 -0.02", "S 3.07 0.00 1.56", "S 3.10 -0.01 -1.58", "W -1.48 0.85 -0.02", "W -3.15 3.63 0.00", "S -1.53 2.66 1.56", "S -1.54 2.69 -1.58", "W 0.00 3.64 -0.01", "S 1.53 2.66 1.56", "S 1.54 2.69 -1.58", "W -1.57 -4.54 0.00", "W -3.15 -1.82 -0.01", "S -1.53 -2.66 1.56", "S -1.56 -2.68 -1.58", "W 1.57 -4.54 0.00", "W 0.00 -1.71 -0.02", "S 1.53 -2.66 1.56", "S 1.56 -2.68 -1.58", "S -4.74 -2.74 1.56", "S -4.75 -2.74 -1.56", "W -4.72 0.91 0.00", "S -3.07 0.00 1.56", "S -3.10 -0.01 -1.58"], "top_of_the_path": ["Mo -0.83 -0.48 0.49", "W 3.20 -1.94 0.01", "W 1.42 0.82 -0.02", "S 3.02 -0.05 1.53", "S 3.02 -0.07 -1.54", "W -1.81 1.46 0.06", "W -3.23 3.86 0.00", "S -1.67 3.09 1.70", "S -1.65 2.99 -1.67", "W -0.08 3.74 0.01", "S 1.47 2.64 1.53", "S 1.46 2.65 -1.54", "W -1.56 -4.60 0.02", "W -3.20 -1.85 0.07", "S -1.49 -2.77 1.66", "S -1.50 -2.70 -1.47", "W 1.72 -4.73 0.00", "W 0.36 -2.30 0.06", "S 1.84 -2.99 1.70", "S 1.77 -2.92 -1.67", "S -4.78 -2.76 1.61", "S -4.73 -2.73 -1.55", "W -4.76 0.95 0.02", "S -3.14 0.09 1.66", "S -3.09 0.05 -1.47"]}, "run_times": ["relaxation with r²SCAN+rVV10 in our DFT code (3 atoms): 5 s on 8 vCPUs (AMD EPYC).", "starting structures, relaxed by the learned potential PET-MAD-S 1.6 (79 atoms): 45 s on 4 vCPUs (AMD EPYC).", "r²SCAN+rVV10 relaxations in our DFT code, with searches for lower electronic states, 18 runs (79 to 80 atoms): 65 to 666 s each on 16 vCPUs (AMD EPYC, Intel Xeon).", "a search for resting places and paths, by the learned potential PET-MAD-S 1.6 (80 atoms): 1,700 s on 8 vCPUs (AMD EPYC).", "r²SCAN+rVV10 climbing elastic band in our DFT code, with a search for lower electronic states at its top, 3 runs (80 atoms): 1,253 to 2,625 s each on 16 vCPUs (AMD EPYC, Intel Xeon).", "single points in our DFT code, with searches for lower electronic states, by r²SCAN+rVV10, rev-vdW-DF2, RPBE, 4 runs (1 to 80 atoms): 29 to 653 s each on 16 vCPUs (AMD EPYC).", "HSE06+rVV10 single point in our DFT code, started from r²SCAN+rVV10's, with searches for lower electronic states, 4 runs (1 to 80 atoms): 16 to 49 s each on one H200.", "single points in our DFT code, with searches for lower electronic states, by r²SCAN+rVV10 (79 atoms): 198 s on 16 vCPUs (AMD EPYC).", "r²SCAN+rVV10 relaxation of the solid metal in our DFT code (1 atoms): 9 s on 8 vCPUs (AMD EPYC)."]}